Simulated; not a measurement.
{"formula": "Bi3In5S12", "space_group": "C2/m", "property": "lattice thermal conductivity", "of": {"temperature_K": 600}, "method": {"name": "the phonons' Boltzmann equation with three-phonon, four-phonon and isotope scattering, and wave-like tunnelling between branches, on forces from r²SCAN", "program": "The DFT code, phono3py 4.13 and FourPhonon 1.3, with our own scripts for the force constants", "known_error": "In our tests near 300 K, some in PBEsol, crystals that were too anharmonic for this method or had imaginary modes came out at 0.3 to 4 times the measured value."}, "notes": ["The crystal is taken as perfectly ordered, and any mixing of its elements on one kind of site, as in a solid solution, would usually lower the conductivity, and greatly if their masses differ widely.", "An element's sites are numbered in the order in which the structure lists them.", "Wavevectors q are in the reciprocal axes of the conventional cell.", "The vibrations are calculated without spin–orbit coupling, which can shift them with such heavy atoms.", "The remaining notes are on the crystal's structure and ground state.", "With spin–orbit coupling a gap in r²SCAN is usually too narrow, so it needn't be nearer the real one than the gap without."], "caution": "Some of these results are doubtful; see the notes after them.", "values": {"conductivity_W_per_m_K": null}, "structure": {"cell": {"a": 33.423, "b": 3.892, "c": 14.464, "beta": 90.36}, "sites": [["Bi", "4i", 0.1344, 0, 0.4855], ["Bi", "4i", 0.3228, 0, 0.7699], ["Bi", "4i", 0.447, 0, 0.2902], ["In", "2a", 0, 0, 0], ["In", "2c", 0, 0, 0.5], ["In", "4i", 0.0698, 0, 0.22], ["In", "4i", 0.2179, 0, 0.9161], ["In", "4i", 0.3264, 0, 0.2799], ["In", "4i", 0.4022, 0, 0.0059], ["S", "4i", 0.0057, 0, 0.3187], ["S", "4i", 0.0621, 0, 0.9013], ["S", "4i", 0.1144, 0, 0.6816], ["S", "4i", 0.1251, 0, 0.1028], ["S", "4i", 0.193, 0, 0.3482], ["S", "4i", 0.2217, 0, 0.7372], ["S", "4i", 0.2277, 0, 0.0902], ["S", "4i", 0.3185, 0, 0.4591], ["S", "4i", 0.3376, 0, 0.1016], ["S", "4i", 0.397, 0, 0.6897], ["S", "4i", 0.4472, 0, 0.4729], ["S", "4i", 0.4661, 0, 0.8947]], "relaxed_in": "r²SCAN", "starting_structure": "a calculated one from the Materials Project"}, "ground_state": {"method": "r²SCAN", "program": "dft", "energy_above_hull_meV_per_atom": 10, "magnetic_order": "none"}, "notes_on_the_results": {"notes": ["The conductivity isn't settled, since at 600 K the calculated widths of its phonons are on average 11.8% of their frequencies, and we trust this perturbation theory only up to 8%. The fitted force constants give no imaginary phonon.", "The mesh of phonons is too coarse for it. The solution itself came to 0.54 W/(m K), as a mean over directions. That and the figures below may be far off, and count as no values. In our tests, crystals that were too anharmonic mostly came out at 0.4 to 0.9 times their measured conductivities, but CuI at 4 times. The force constants were fitted to the forces in 70 randomly displaced supercells, with Born charges found by perturbation theory with r²SCAN.", "By direction, the solution came to 0.44 W/(m K) along a, 0.70 along b and 0.47 along c. These values by direction aren't settled, since the mesh of phonons is too coarse for them.", "The heat capacity is 1.73 MJ/(m³ K). In displacements as large as classical thermal motion's, the cubic forces are 25% of the harmonic ones. The strongest bonds set that figure, which says little of a loosely held atom. Over all the modes, most of which carry little heat, the phonons' widths are on average 11.8% of their frequencies. Four-phonon collisions make 22% of the scattering of those that carry the heat.", "Half of the heat is carried by phonons below 40 cm⁻¹, and nine tenths below 119, in a spectrum that reaches 338. Half is carried by free paths of over 2.0 nm, in modes that hold 1.6% of the heat capacity. Half is carried by phonons that are faster than 1.3 km/s, and half by those that live longer than 1.7 ps. These medians follow whichever modes still carry the heat, so more scattering can raise them.", "By frequency, in steps of 25 cm⁻¹ from zero, the shares of the heat are 36, 25, 16, 9, 4, 1, 1, 1 and 1%, with 4% above 225. By branch, counted from the lowest at each wavevector, the first 6 carry 11, 20, 8, 2, 1 and 2%, and the other 114 together 56%.", "These are the 8 modes with the largest shares of the heat on this mesh of 126 wavevectors, each with its number of equivalent wavevectors, its frequency, speed and lifetime, and their joint share: branch 2 at q = (1/3, 0, 0), ×2, 7 cm⁻¹, 2.4 km/s, 76 ps, 8.2%; branch 3 at q = (1/3, 0, 0), ×2, 11 cm⁻¹, 3.1 km/s, 27 ps, 5.2%; branch 2 at q = (1/3, 0, −1/3), ×2, 18 cm⁻¹, 2.1 km/s, 12 ps, 3.3%; branch 1 at q = (0, 0, 1/3), ×2, 15 cm⁻¹, 2.1 km/s, 10 ps, 3.1%; branch 2 at q = (2/3, 0, 0), ×2, 13 cm⁻¹, 2.1 km/s, 24 ps, 2.8%; branch 8 at q = (1/3, 0, −1/3), ×2, 31 cm⁻¹, 2.3 km/s, 4.1 ps, 1.3%; branch 1 at q = (1/3, 0, 1/3), ×2, 12 cm⁻¹, 1.4 km/s, 11 ps, 1.3%; branch 2 at q = (0, 0, 1/3), ×2, 16 cm⁻¹, 1.7 km/s, 5.9 ps, 1.2%. The modes nearest Γ also stand for the longer waves that the mesh misses, so their shares, and those of the lowest frequencies, depend on the mesh. The four-phonon rates are sampled at random, so the lifetime and share of a mode that is scattered mostly that way can be far off.", "It would be 11% higher without four-phonon scattering, the same with one isotope of each element, and the same by relaxation times. Tunnelling between modes gives 67% of it, or 0.36 W/(m K), which is left out of the shares of the heat above. Our own correction for the longest sound waves, which phono3py's mesh samples poorly, has taken 3% off the conductivity. In grains of 100 nm, whose walls scatter every phonon, it is 0.52 W/(m K), or 96% as much. Of the heat in those grains, tunnelling aside, half is carried below 46 cm⁻¹ and nine tenths below 132, and the lowest three branches carry 35%. Tunnelling isn't calculated again for the mean values without four-phonon scattering, with one isotope of each element and in grains, but is held at 0.36 W/(m K).", "By the fitted force constants, the lowest optical mode at Γ is 26 cm⁻¹, moving the atoms mostly along b, with 78% of its kinetic energy on Bi (59% on Bi3 and 17% on Bi2) and 15% on In; and the lowest mode of the waves that double the cell, at the zone-boundary point q = (1, 0, 0), is 16 cm⁻¹, moving the atoms mostly along b, with 49% of its kinetic energy on Bi (22% on Bi2 and 15% on Bi1), 29% on In (11% on In3) and 22% on S. Under 40 cm⁻¹ the fit can be off by tens of cm⁻¹, and can hide a weak instability.", "At 600 K its phonons are strongly damped. Heat then also shifts their frequencies, which is left out, and can change the value by a third or more.", "A separate calculation of its harmonic spectrum, by frozen waves, found no imaginary mode at its own wavevectors.", "The remaining notes are on the crystal's structure and ground state.", "The ground state's band edges weren't searched for again with spin–orbit coupling, so its gap with that may be too wide.", "Spin–orbit coupling narrows the gap in r²SCAN little, if at all. In our tests on such compounds of Pb, Bi or Po, that gap was typically 20 to 30% narrower than HSE06's, which may itself be too wide."]}, "run_times": {"this_property": ["Drawing of randomly displaced supercells: 4 s on 4 vCPUs (AMD EPYC).", "r²SCAN single point, 74 runs: from 21 s (160 atoms, 1 k-point) to 4.4 min (200 atoms, 2×2×2 k-mesh) on 16 vCPUs (AMD EPYC), summing to 60 min.", "r²SCAN DFPT permittivity and Born charges with their ground state (40 atoms, 40 k-points, further k-points of its own for the field's response): 3.8 min on 16 vCPUs (AMD EPYC).", "phono3py and FourPhonon, phonon Boltzmann transport with three-phonon scattering and randomly sampled four-phonon processes, after a fit of force constants to given forces (40 atoms, 126 three-phonon q-points): 25 min on 16 vCPUs (AMD EPYC).", "Together these used 24 vCPU-hours."]}}